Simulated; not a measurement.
{"formula": "Bi2ThO4Se", "space_group": "P4/mmm", "property": "Bader charges", "method": {"name": "r²SCAN, with Bader's analysis of the density", "program": "our DFT code", "known_error": "In our tests on over 100 crystals, our DFT code's and VASP's mean charges of an element differed by 0.01 e in the median, and by about 0.3 e at most, in perchlorates, where our DFT code's match a calculation with all the electrons."}, "notes": ["A Bader charge is not an oxidation state: in a salt it's usually smaller, and in an alloy it also counts how the atoms share the space.", "Our own script averages the atoms' charges, and gives any maximum of the density on a bond between two like atoms of a non-metal or metalloid to those atoms.", "The values leave out spin–orbit coupling.", "The remaining notes are on the crystal's structure and ground state.", "The ground state's two gaps alone don't show whether spin–orbit coupling has inverted the bands.", "With spin–orbit coupling a gap in r²SCAN is usually too narrow, unless the bands are inverted, so it needn't be nearer the real one than the gap without."], "caution": "The crystal's structure or ground state is in some doubt; see the notes after the results.", "values": {"mean_charges_e": {"Bi": 1.77, "Th": 2.79, "O": -1.32, "Se": -1.05}, "mean_basin_volumes_Å3": {"Bi": 19.3, "Th": 16.9, "O": 12.9, "Se": 31.3}}, "structure": {"cell": {"a": 3.932, "c": 8.952}, "sites": [["Bi", "2g", 0, 0, 0.2961], ["Th", "1c", 0.5, 0.5, 0], ["O", "4i", 0, 0.5, 0.1563], ["Se", "1d", 0.5, 0.5, 0.5]], "relaxed_in": "r²SCAN", "starting_structure": "a calculated one from the Alexandria database"}, "ground_state": {"method": "r²SCAN", "program": "our DFT code", "energy_above_hull_meV_per_atom": 34, "magnetic_order": "none"}, "notes_on_the_results": {"notes": ["The remaining notes are on the crystal's structure and ground state.", "In r²SCAN, a gap as narrow as this crystal's is often half the real one, or less."]}, "run_times": {"this_property": ["Our DFT code, r²SCAN single point with Bader charges (8 atoms, 294 k-points): 16 s on 4 vCPUs (Intel Xeon)."]}}